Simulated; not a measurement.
{"material": "amorphous La₄₅Si₃₄Al₂₁ oxide", "family": "amorphous high-κ oxides", "design": {"base": "La", "second": "Si", "second_percent": 34, "third": "Al", "third_percent": 21, "fourth": null, "fourth_percent": 0, "nitrogen": 0}, "nominal_atomic_percent": {"Al": 7.87, "La": 16.85, "O": 62.55, "Si": 12.73}, "method": "One cell of this glass, which learned potentials quenched from the melt and DFT then relaxed. One cell's values scatter about the glass's. Springs kept the hot anions from pairing. So fast a quench leaves more disorder than a real glass has, and the composition may really crystallise or unmix. VASP then calculated the cells in r²SCAN+rVV10 at one k-point, without spin. A cell counts as relaxed if no force is over 0.15 eV/Å. A learned potential proposes how the ions follow a strain or a field, and directions in which it slides are pinned. That can leave one cell's modulus a fifth too high. The moduli are Voigt's averages, an upper bound. Neighbours are counted within 1.32 times the cation's usual distance to its three nearest anions, and their means are over the cations. The mean bond length averages each kind of bond's median. The formation energy is from the elements' crystals and molecules, whose runs had their own cutoff and k-meshes, with no correction. The electrons' responses are plain r²SCAN's. The spectrum is of independent electrons on a finer mesh, with the empty bands raised by HSE06's shift. Tauc's line is fitted where α is 30,000 to 200,000 per cm, and no gap is given where it ends well below the cells' lowest transitions. The index is at 633 nm, from ε∞ in a finite field, with that spectrum's dispersion.", "check_against_measurements": {"summary": "Against measurements on dense films and bulk glasses of oxides and oxynitrides, this method's mean error, and its root-mean-square error in a change, were: density 1% low and 5% (45 cases); Young's modulus 18% low and 21% (29 cases); index 1% high and 3% (34 cases); dielectric constant κ 3% low and 37% (76 cases); Tauc gap 13% low and 23% (31 cases, and 1 with no value). Over amorphous materials of all sorts, they were 1% high and 2% for 50 bond lengths, and 1% high and 13% for 53 coordination numbers. No formation energy or thermal conductivity was compared.", "properties": {"density": {"bar": "met", "least_change_taken_as_resolved": "12%"}, "Young's modulus": {"bar": "missed, with an error in a change of 21% (23% among films), against a bar of 11% and 64% for predicting no change", "least_change_taken_as_resolved": "26%"}, "refractive index": {"bar": "missed, with an error in a change of 4.1% among films, against a bar of 3.5% and 19% for predicting no change", "least_change_taken_as_resolved": "7%"}, "dielectric constant κ": {"bar": "missed, with an error in a change of 37% (45% among films), against a bar of 15% and 90% for predicting no change", "least_change_taken_as_resolved": "57%"}, "Tauc gap": {"bar": "missed, with an error in a change of 23%, against a bar of 9% and 39% for predicting no change", "least_change_taken_as_resolved": "26%"}, "mean bond length": {"bar": "missed, with an error in a change of 2.7% among films, against a bar of 2% and 22% for predicting no change", "least_change_taken_as_resolved": "4%"}, "mean coordination number": {"bar": "missed, with an error in a change of 13% (15% among films), against a bar of 10% and 69% for predicting no change", "least_change_taken_as_resolved": "17%"}}}, "atoms_in_the_cell": {"Al": 8, "La": 18, "O": 65, "Si": 13}, "density_g_per_cm3": 4.596, "youngs_modulus_gpa": 74.36, "mean_coordination": 5.564, "mean_bond_length_angstrom": 2.202, "formation_energy_ev_per_atom": -3.422, "static_dielectric_constant": 14.043, "refractive_index": 1.812, "tauc_gap_ev": 6.145, "bulk_modulus_gpa": 69.929, "shear_modulus_gpa": 28.108, "electronic_dielectric_constant": 3.217, "hse06_gap_between_levels_at_gamma_ev": 5.515, "failures": [], "structure_from_the_learned_potential": {"cubic_cell_side_angstrom": 11.464, "positions_angstrom": {"Al": [[1.147, 10.02, 8.752], [0.726, 6.132, 2.147], [10.956, 3.652, 9.93], [1.604, 5.651, 10.859], [1.118, 3.426, 7.643], [2.738, 4.558, 5.985], [7.823, 2.552, 6.626], [8.292, 4.282, 8.461]], "La": [[8.139, 9.036, 0.093], [9.799, 3.476, 2.133], [4.833, 3.953, 8.99], [3.119, 9.044, 5.84], [5.398, 8.342, 2.868], [2.917, 3.75, 2.513], [4.92, 11.364, 8.969], [6.583, 7.449, 8.519], [5.77, 5.207, 5.256], [1.586, 9.072, 1.174], [9.954, 8.461, 3.796], [10.611, 0.916, 4.807], [10.464, 4.907, 5.579], [5.36, 0.769, 1.591], [4.979, 1.418, 5.09], [8.882, 10.583, 7.931], [10.458, 6.837, 9.06], [7.831, 1.707, 10.36]], "O": [[8.525, 7.62, 1.967], [0.355, 8.683, 7.936], [11.233, 10.922, 9.287], [9.24, 3.46, 9.67], [9.444, 5.7, 3.403], [0.883, 8.502, 5.287], [7.549, 2.487, 1.173], [0.031, 7.717, 2.444], [8.704, 8.542, 9.363], [8.847, 1.134, 6.453], [5.192, 3.336, 1.843], [8.668, 4.114, 6.744], [5.304, 10.628, 6.322], [1.077, 4.074, 5.864], [3.066, 8.092, 3.559], [11.168, 4.412, 8.135], [4.152, 10.623, 3.676], [3.219, 6.255, 5.586], [9.951, 2.939, 4.363], [6.509, 2.951, 5.548], [10.828, 9.119, 11.299], [7.115, 9.721, 4.42], [0.367, 4.462, 1.906], [7.005, 6.625, 3.801], [4.077, 9.351, 0.84], [2.812, 4.107, 7.693], [3.627, 8.258, 7.991], [2.736, 4.267, 10.89], [1.806, 6.696, 9.439], [11.364, 5.233, 10.66], [3.588, 1.971, 9.874], [7.487, 5.003, 1.729], [5.792, 0.705, 10.963], [6.83, 0.781, 3.598], [6.971, 10.305, 1.918], [2.262, 0.223, 5.178], [7.035, 2.97, 8.294], [6.258, 4.037, 10.933], [1.066, 2.791, 9.479], [11.395, 1.625, 2.391], [3.265, 1.423, 3.027], [10.775, 2.437, 11.441], [1.877, 2.061, 0.506], [1.818, 6.624, 0.834], [9.186, 11.161, 10.831], [1.735, 5.735, 3.56], [5.33, 8.171, 5.407], [5.661, 5.555, 7.54], [6.102, 7.713, 0.643], [0.32, 11.432, 0.325], [3.789, 3.665, 4.875], [4.093, 7.404, 10.405], [7.064, 0.199, 8.619], [9.224, 10.801, 3.367], [1.55, 10.683, 2.84], [4.336, 5.874, 3.217], [8.309, 5.956, 8.862], [10.331, 9.923, 6.021], [2.184, 9.262, 9.962], [0.98, 1.706, 6.962], [3.724, 1.361, 7.106], [5.814, 9.317, 10.125], [2.163, 10.825, 7.597], [10.283, 7.283, 6.391], [7.34, 9.013, 6.937]], "Si": [[2.337, 2.71, 10.512], [11.231, 8.612, 6.42], [4.976, 8.5, 11.258], [2.906, 7.874, 9.362], [10.718, 10.659, 10.813], [6.269, 9.433, 5.816], [3.064, 6.537, 3.966], [2.267, 0.775, 6.77], [6.545, 3.787, 1.036], [0.342, 1.527, 0.852], [7.607, 10.876, 3.322], [2.74, 11.431, 3.567], [8.077, 6.221, 2.675]]}}, "structure_relaxed_by_dft": {"cubic_cell_side_angstrom": 11.419, "positions_angstrom": {"Al": [[1.164, 9.98, 8.732], [0.685, 6.103, 2.142], [10.893, 3.633, 9.898], [1.589, 5.619, 10.833], [1.101, 3.417, 7.621], [2.724, 4.56, 5.97], [7.804, 2.558, 6.585], [8.232, 4.278, 8.442]], "La": [[8.077, 9.021, 0.071], [9.743, 3.455, 2.129], [4.811, 3.912, 8.948], [3.11, 8.994, 5.832], [5.376, 8.329, 2.858], [2.874, 3.757, 2.465], [4.9, 11.287, 8.927], [6.566, 7.433, 8.451], [5.743, 5.198, 5.214], [1.588, 9.032, 1.195], [9.89, 8.445, 3.784], [10.605, 0.92, 4.779], [10.42, 4.901, 5.568], [5.321, 0.785, 1.58], [4.957, 1.429, 5.068], [8.884, 10.559, 7.886], [10.414, 6.839, 9.075], [7.812, 1.684, 10.326]], "O": [[8.505, 7.601, 1.921], [0.359, 8.656, 7.909], [11.219, 10.91, 9.253], [9.186, 3.437, 9.63], [9.449, 5.684, 3.351], [0.9, 8.416, 5.268], [7.512, 2.476, 1.161], [0.015, 7.697, 2.438], [8.659, 8.529, 9.309], [8.846, 1.148, 6.428], [5.151, 3.345, 1.809], [8.604, 4.144, 6.718], [5.283, 10.594, 6.29], [1.069, 4.055, 5.845], [3.041, 8.089, 3.533], [11.105, 4.397, 8.112], [4.163, 10.602, 3.627], [3.205, 6.254, 5.559], [9.887, 2.945, 4.353], [6.493, 2.955, 5.503], [10.793, 9.036, 11.194], [7.094, 9.686, 4.378], [0.388, 4.415, 1.882], [7.015, 6.615, 3.79], [4.05, 9.296, 0.83], [2.789, 4.108, 7.679], [3.626, 8.215, 7.97], [2.72, 4.233, 10.881], [1.773, 6.65, 9.4], [11.3, 5.206, 10.646], [3.566, 1.926, 9.855], [7.471, 4.982, 1.713], [5.77, 0.674, 10.916], [6.81, 0.803, 3.583], [6.935, 10.282, 1.89], [2.29, 0.226, 5.181], [6.999, 2.943, 8.249], [6.251, 4.038, 10.86], [1.046, 2.774, 9.457], [11.332, 1.605, 2.412], [3.233, 1.443, 3.015], [10.708, 2.398, 11.403], [1.86, 2.019, 0.52], [1.806, 6.59, 0.847], [9.157, 11.115, 10.801], [1.702, 5.721, 3.552], [5.325, 8.125, 5.398], [5.654, 5.523, 7.509], [6.075, 7.644, 0.659], [0.313, 11.347, 0.362], [3.781, 3.67, 4.865], [4.066, 7.308, 10.376], [7.054, 0.18, 8.584], [9.201, 10.773, 3.336], [1.527, 10.655, 2.859], [4.315, 5.881, 3.179], [8.269, 5.943, 8.877], [10.338, 9.912, 5.977], [2.193, 9.213, 9.942], [0.981, 1.69, 6.956], [3.739, 1.388, 7.103], [5.78, 9.234, 10.079], [2.207, 10.787, 7.602], [10.207, 7.27, 6.364], [7.35, 8.994, 6.887]], "Si": [[2.318, 2.68, 10.486], [11.197, 8.57, 6.389], [4.947, 8.416, 11.22], [2.89, 7.817, 9.333], [10.687, 10.594, 10.765], [6.26, 9.403, 5.781], [3.036, 6.53, 3.936], [2.286, 0.78, 6.769], [6.514, 3.784, 1.012], [0.321, 1.493, 0.87], [7.582, 10.854, 3.291], [2.737, 11.396, 3.558], [8.064, 6.208, 2.641]]}}, "run_times": ["melt and quench on the learned potential PET-MAD-S 1.6 (with VASP's single points, to correct its pressure), 6 runs (99 to 104 atoms): 4,815 to 7,504 s each on 4 vCPUs (AMD EPYC, Intel Xeon).", "r²SCAN+rVV10 relaxation in VASP, 6 runs (99 to 104 atoms): 490 to 2,564 s each on 16 vCPUs (AMD EPYC).", "r²SCAN response to a field in VASP, 4 runs (99 to 104 atoms): 2,390 to 3,701 s each on 16 vCPUs (AMD EPYC).", "r²SCAN response to a field in VASP (again, by damped steps, as the Born charges had missed their sum rule) (99 atoms): 3,127 s on 16 vCPUs (AMD EPYC).", "r²SCAN+rVV10 force constants in VASP, 4 runs (99 to 104 atoms): 905 to 1,686 s each on 16 vCPUs (AMD EPYC).", "r²SCAN+rVV10 elastic constants in VASP, 6 runs (99 to 104 atoms): 1,369 to 3,538 s each on 16 vCPUs (AMD EPYC, Intel Xeon).", "HSE06 levels in VASP, 4 runs (99 to 104 atoms): 354 to 445 s each on 16 vCPUs (AMD EPYC).", "r²SCAN optical spectrum in VASP, 4 runs (99 to 104 atoms): 735 to 1,317 s each on 16 vCPUs (AMD EPYC, Intel Xeon).", "r²SCAN response to a field in VASP (again, by damped steps, as the Born charges had missed their sum rule), with no result: 10,067 s on 16 vCPUs (AMD EPYC)."]}